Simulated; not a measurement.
{"formula": "Al8SbAs7", "space_group": "F-43m", "property": "a dopant's or impurity's charge states, levels and formation energy", "of": {"defect": "H on As's site", "site": ["As", "24g", 0.5005, 0.25, 0.25]}, "series": ["Guests on As's site in Al8SbAs7 (F-43m)", "H on As's site in different crystals"], "results": {"r²SCAN": {"method": {"name": "r²SCAN supercell at one k-point, searched from several starting structures in PBEsol, corrected for its size, and set against HSE06's band edges, with the energies of the states that are stable or nearly so from a larger supercell of 128 atoms at four k-points", "program": "VASP 6.6.1 for the supercells and the alignment of the band edges, and our DFT code for the host's permittivities, gap in HSE06 and competing phases, with our own scripts for the search, the relaxations and the size correction", "known_error": "As it's run here, against 16 measured levels of s and p elements on a site (12 in Si or Ge), this method was 0.09 eV off on average, or 7% of the gap (34% at worst), where guessing mid-gap is 31% off. That passed our mark. It gave no value for 2 more. The tests of the method as it's run here weren't blind: the calculation, and our rules for which values count, were refined after results on those cases had been seen, though nothing was fitted to them. Formation energies were checked only for 8 interstitial 3d metals in Si, and were 0.43 eV (16%) from measured ones on average, and mostly too low.", "formation_energies": "They are VASP's, all shifted by under 0.01 eV, which is our DFT code's difference from it on single points at a charge of 0, each with its own elements. That is because VASP's PAW files here are lighter."}, "values": {"host_band_gap_in_HSE06_eV": 1.65, "stable_charges": [2, 0, -1], "transition_levels": [{"charges": "+2/0", "above_valence_band_eV": 0.63, "below_conduction_band_eV": 1.02}, {"charges": "0/-1", "above_valence_band_eV": 1.54, "below_conduction_band_eV": 0.11}], "formation_energy_with_fermi_level_at_valence_band_top_eV": {"+2": 1.55, "+1": 2.36, "0": 2.82, "-1": 4.36, "-2": 6.07}, "formation_energy_with_fermi_level_in_mid_gap_eV": 2.82, "growth_for_these_energies": {"favours_the_defect": "most", "chemical_potentials_from_elements_at_0_K_eV": {"H": -0.71, "As": -1.25}, "in_equilibrium_with": ["the phases into which the crystal would decompose, in its place", "elemental Al", "H₂ gas at 1000 K and 1 bar", "solid AlAs from the Materials Project"]}, "unpaired_electrons": {"+2": 0, "0": 0, "-1": 1}, "capture_of_a_carrier": {"check_of_the_relaxation_energy": {"method": "r²SCAN in VASP, on its own structures, corrected for each cell's size", "in_the_first_supercell_at_one_k_point_eV": 0.36, "in_128_atoms_with_four_k_points_eV": 0.4}, "charge_before": 2, "captures": "electron", "zero_phonon_line_eV": 0.85, "relaxation_energy_eV": 0.36, "mean_phonon_energy_meV": 26, "huang_rhys_factor": 13.8, "classical_barrier_to_nonradiative_capture_eV": 0.17, "emission_peak_if_radiative_eV": 0.49, "emission_width_at_300_K_eV": 0.33}}, "bader_charges": {"method": "Bader's partition of r²SCAN's density in our DFT code, on VASP's structures and spins, in units of e. They are usually much smaller than formal charges.", "by_the_cell's_charge": {"+2": {"guest": -0.83, "atom_that_it_replaces": -2.09, "nearest_neighbours": [{"element": "Al", "count": 2, "mean_charge": 2.06, "in_the_perfect_crystal": 2.07}]}, "0": {"guest": -0.82, "atom_that_it_replaces": -2.09, "nearest_neighbours": [{"element": "Al", "count": 2, "mean_charge": 2.05, "in_the_perfect_crystal": 2.09}]}, "−1": {"guest": -0.83, "atom_that_it_replaces": -2.09, "nearest_neighbours": [{"element": "Al", "count": 1, "mean_charge": 2.13, "in_the_perfect_crystal": 2.09}]}}}, "second_code": {"method": "Our DFT code repeated the stable states in r²SCAN as single points on VASP's structures and spins, with its own PAW files and its own energies of the elements. It then searched each for a lower electronic state, with the spin free and the atoms held. The structures, the band edges, any change in a larger supercell and any hydrogen-like estimate are taken from the first calculation, so those aren't checked.", "levels_above_valence_band": {"(+2/0)": {"VASP_eV": 0.63, "dft_eV": 0.65, "difference_as_percent_of_the_gap": 0.8}, "(0/−1)": {"VASP_eV": 1.54, "dft_eV": 1.55, "difference_as_percent_of_the_gap": 0.4}}, "formation_energy_from_the_elements_in_mid_gap": {"VASP_eV": 3.36, "dft_eV": 3.36, "difference_as_percent": 0.0}, "search_by_charge": {"+2": "It found no state more than 0.05 eV lower.", "0": "It found no state more than 0.05 eV lower.", "−1": "It found no state more than 0.05 eV lower."}}, "g0w0": {"method": "Our DFT code ran G₀W₀ from r²SCAN, without spin–orbit coupling, on the host's own cell, with a k-mesh of 2×2×2, and on the defect's closed shells, with the supercell's 64 sites and one k-point. A closed shell's quasiparticle gives the level with the atoms held, and our own code corrects that for the cell's size, taking its charge as a point. VASP's energy of the relaxation that follows is added where an electron leaves, and subtracted where one arrives. A level that takes several electrons at once is the mean of its steps. These levels weren't converged in the cell's size or checked against measurements, and a d or f level can depend strongly on the functional from which G₀W₀ starts.", "host's_gap_eV": 1.96, "levels": {"(0/−1)": {"r²SCAN's_level_as_percent_of_HSE06's_gap": 93, "G₀W₀'s_level_above_its_valence_band_eV": 1.79, "as_percent_of_its_gap": 92, "steps": [{"from_charge": 0, "to_charge": -1, "G₀W₀'s_level_with_the_atoms_held_eV": 2.27, "r²SCAN's_relaxation_energy_eV": 0.41, "change_in_a_larger_supercell_eV": -0.06}]}}}}, "HSE06": {"method": {"name": "HSE06 supercell at one k-point, with the atoms relaxed from where r²SCAN left them after a search in PBEsol, and corrected for its size, with r²SCAN's changes of energy in a larger supercell of 128 atoms at four k-points", "program": "Our DFT code, after the semilocal runs in VASP 6.6.1, with our own scripts for the search, the relaxations and the size correction", "known_error": "As it's run here, against 18 measured levels of s and p elements on a site (13 in Si or Ge), this method was 0.08 eV off on average, or 9% of the gap (36% at worst), and mostly too high, where guessing mid-gap is 32% off. That passed our mark. The tests of the method as it's run here weren't blind: the calculation, and our rules for which values count, were refined after results on those cases had been seen, though nothing was fitted to them."}, "values": {"host_band_gap_eV": 1.66, "stable_charges": [2, 0, -1, -2], "transition_levels": [{"charges": "+2/0", "above_valence_band_eV": 0.62, "below_conduction_band_eV": 1.05}, {"charges": "0/-1", "above_valence_band_eV": 1.55, "below_conduction_band_eV": 0.12}, {"charges": "-1/-2", "above_valence_band_eV": 1.64, "below_conduction_band_eV": 0.03}]}}, "DD-RSH-CAM": {"method": {"name": "DD-RSH-CAM supercell at one k-point, with the atoms relaxed from where r²SCAN left them after a search in PBEsol, and corrected for its size, with r²SCAN's changes of energy in a larger supercell of 128 atoms at four k-points", "program": "Our DFT code, after the semilocal runs in VASP 6.6.1, with our own scripts for the search, the relaxations and the size correction", "known_error": "As it's run here, against 16 measured levels of s and p elements on a site (13 in Si or Ge), this method was 0.10 eV off on average, or 10% of the gap (42% at worst), and mostly too high, where guessing mid-gap is 31% off. That passed our mark. It gave no value for 2 more. The tests of the method as it's run here weren't blind: the calculation, and our rules for which values count, were refined after results on those cases had been seen, though nothing was fitted to them."}, "values": {"host_band_gap_eV": 1.78, "stable_charges": [2, 0, -1, -2], "transition_levels": [{"charges": "+2/0", "above_valence_band_eV": 0.66, "below_conduction_band_eV": 1.12}, {"charges": "0/-1", "above_valence_band_eV": 1.61, "below_conduction_band_eV": 0.18}, {"charges": "-1/-2", "above_valence_band_eV": 1.7, "below_conduction_band_eV": 0.08}]}}}, "formation_energy_from_the_elements_in_mid_gap": {"about": "The guest comes from its element at 0 K, and any atom that it replaces returns to its own, so no compound limits their chemical potentials. The Fermi level is in the middle of HSE06's gap, and each method has its own lowest charge there. The elements have r²SCAN's structures and magnetic orders in each method, but for weak moments and moves worth under 0.05 eV, and any change that r²SCAN found in a larger supercell is added in each. Unless it's noted otherwise, the r²SCAN and rev-vdW-DF2 values are VASP's, shifted by our DFT code's difference from it on single points in r²SCAN. The HSE06 value comes from the same code and supercells as its levels, with no dispersion forces. The rev-vdW-DF2 value comes from single points in VASP on r²SCAN's structures and spins, at each charge within 0.5 eV of the lowest in r²SCAN. HSE06's and rev-vdW-DF2's formation energies haven't been checked against measurements.", "r²SCAN": {"program": "VASP, shifted towards our DFT code", "charge": 0, "energy_eV": 3.36}, "HSE06": {"program": "our DFT code", "charge": 0, "energy_eV": 3.33, "by_charge_with_fermi_level_at_valence_band_top_eV": {"+2": 2.1, "0": 3.33, "−1": 4.88, "−2": 6.51}}, "rev-vdW-DF2": {"program": "VASP, shifted towards our DFT code", "charge": 0, "energy_eV": 2.78}, "agreement": {"on_the_sign": "they agree", "spread_as_percent_of_the_mean_size": 18}}, "explaining_quantities": {"about": "These are for the first supercell, and the charges that came out stable, except those whose energy is only an estimate. Each functional relaxes from the last one's structure, and stops once it's predicted to gain under 8 meV more (16 in r²SCAN, after its first step), so distances may be a few hundredths of an Å off its own minimum, or still the last one's. One k-point can split bonds that should be equal, by as much as 6% for a soft centre in a narrow gap, and so a splitting of that size doesn't show a real distortion. A guest's move off its site may be false too. Orbitals are Kohn–Sham ones at the supercell's one k-point, which misses the band edges, and count from that functional's own valence-band top with no correction for the cell's charge, so they aren't transition levels. The nearest atoms needn't all be bonded.", "host_band_edges_on_r²SCAN's_structure_with_the_mean_potentials_aligned": {"r²SCAN": {"valence_band_top_eV": 0.0, "conduction_band_bottom_eV": 1.37}, "HSE06": {"valence_band_top_eV": -0.25, "conduction_band_bottom_eV": 1.4}}, "host_static_permittivity_in_r²SCAN_principal_values": [10.5, 10.5, 10.5], "r²SCAN": {"moments_and_shares": "within VASP's atomic spheres", "nearest_atoms_of_the_replaced_atom_Å": {"Al": [2.46, 2.46, 2.48, 2.48]}, "by_charge": {"+2": {"nearest_atoms_Å": {"Al": [1.84, 1.84], "As": [3.38, 3.38]}, "guest_off_its_site_Å": 1.13, "largest_move_of_a_host_atom_Å": 0.62, "the_cell's_moment_μB": 0, "highest_filled_orbital": {"eV": -0.23, "percent_on_the_guest": 0}, "lowest_empty_orbital": {"eV": 1.28, "percent_on_the_guest": 2}}, "0": {"nearest_atoms_Å": {"Al": [1.89, 1.9, 3.27], "As": [3.27]}, "guest_off_its_site_Å": 1.33, "largest_move_of_a_host_atom_Å": 0.57, "the_cell's_moment_μB": 0, "highest_filled_orbital": {"eV": -0.04, "percent_on_the_guest": 1}, "lowest_empty_orbital": {"eV": 1.65, "percent_on_the_guest": 1}}, "-1": {"nearest_atoms_Å": {"Al": [1.62, 2.03, 3.1], "As": [3.15]}, "guest_off_its_site_Å": 1.23, "largest_move_of_a_host_atom_Å": 0.89, "the_cell's_moment_μB": 1, "moment_on_the_guest_μB": 0.0, "highest_filled_orbital": {"eV": 0.63, "percent_on_the_guest": 0}, "lowest_empty_orbital": {"eV": 1.46, "percent_on_the_guest": 1}}}}, "HSE06": {"moments_and_shares": "Hirshfeld's and Voronoi's, in our DFT code", "nearest_atoms_of_the_replaced_atom_Å": {"Al": [2.46, 2.46, 2.49, 2.49]}, "by_charge": {"+2": {"nearest_atoms_Å": {"Al": [1.84, 1.84], "As": [3.39, 3.39]}, "guest_off_its_site_Å": 1.12, "largest_move_of_a_host_atom_Å": 0.65, "the_cell's_moment_μB": 0, "highest_filled_orbital": {"eV": -0.26, "percent_on_the_guest": 0}, "lowest_empty_orbital": {"eV": 1.65, "percent_on_the_guest": 6}}, "0": {"nearest_atoms_Å": {"Al": [1.89, 1.89, 3.25], "As": [3.28]}, "guest_off_its_site_Å": 1.33, "the_cell's_moment_μB": 0, "highest_filled_orbital": {"eV": -0.06, "percent_on_the_guest": 2}, "lowest_empty_orbital": {"eV": 1.99, "percent_on_the_guest": 13}}, "-1": {"nearest_atoms_Å": {"Al": [1.63, 2.04, 3.07, 3.15]}, "guest_off_its_site_Å": 1.21, "largest_move_of_a_host_atom_Å": 0.88, "the_cell's_moment_μB": 1, "moment_on_the_guest_μB": 0.02, "highest_filled_orbital": {"eV": 0.73, "percent_on_the_guest": 4}, "lowest_empty_orbital": {"eV": 1.75, "percent_on_the_guest": 5}}, "-2": {"nearest_atoms_Å": {"Al": [1.63, 1.94, 2.95, 3.09]}, "guest_off_its_site_Å": 1.15, "largest_move_of_a_host_atom_Å": 1.27, "the_cell's_moment_μB": 0, "highest_filled_orbital": {"eV": 0.7, "percent_on_the_guest": 3}, "lowest_empty_orbital": {"eV": 2.24, "percent_on_the_guest": 1}}}}, "DD-RSH-CAM": {"moments_and_shares": "Hirshfeld's and Voronoi's, in our DFT code", "nearest_atoms_of_the_replaced_atom_Å": {"Al": [2.46, 2.46, 2.49, 2.49]}, "by_charge": {"+2": {"nearest_atoms_Å": {"Al": [1.83, 1.84], "As": [3.39, 3.39]}, "guest_off_its_site_Å": 1.12, "largest_move_of_a_host_atom_Å": 0.64, "the_cell's_moment_μB": 0, "highest_filled_orbital": {"eV": -0.26, "percent_on_the_guest": 0}, "lowest_empty_orbital": {"eV": 1.76, "percent_on_the_guest": 6}}, "0": {"nearest_atoms_Å": {"Al": [1.88, 1.88, 3.24], "As": [3.27]}, "guest_off_its_site_Å": 1.33, "the_cell's_moment_μB": 0, "highest_filled_orbital": {"eV": -0.06, "percent_on_the_guest": 2}, "lowest_empty_orbital": {"eV": 2.11, "percent_on_the_guest": 13}}, "-1": {"nearest_atoms_Å": {"Al": [1.63, 2.03, 3.06, 3.14]}, "guest_off_its_site_Å": 1.2, "largest_move_of_a_host_atom_Å": 0.88, "the_cell's_moment_μB": 1, "moment_on_the_guest_μB": 0.02, "highest_filled_orbital": {"eV": 0.72, "percent_on_the_guest": 4}, "lowest_empty_orbital": {"eV": 1.87, "percent_on_the_guest": 5}}, "-2": {"nearest_atoms_Å": {"Al": [1.62, 1.94, 2.94, 3.09]}, "guest_off_its_site_Å": 1.14, "largest_move_of_a_host_atom_Å": 1.26, "the_cell's_moment_μB": 0, "highest_filled_orbital": {"eV": 0.69, "percent_on_the_guest": 3}, "lowest_empty_orbital": {"eV": 2.36, "percent_on_the_guest": 1}}}}}, "structure": {"host": {"relaxed_in": "r²SCAN", "relaxed_by": "our DFT code", "cell": {"a": 11.485}, "sites": [["Al", "16e", 0.13, 0.13, 0.13], ["Al", "16e", 0.6246, 0.6246, 0.6246], ["Sb", "4a", 0, 0, 0], ["As", "4b", 0.5, 0.5, 0.5], ["As", "24g", 0.5005, 0.25, 0.25]], "starting_structure": "an ordered model of a disordered alloy, made by putting other elements into a structure from the Materials Project or the Crystallography Open Database and relaxing it with the learned potential PET-OMat"}, "defect_in_r²SCAN": {"supercell_vectors_Å": [[0.0, 11.485, 0.0], [-11.485, 0.0, 0.0], [0.0, 0.0, 11.485]], "the_16_nearest_atoms_from_the_guest_by_charge_Å": {"+2": [["Al", -0.55, 1.24, -1.25], ["Al", -0.53, -1.25, 1.24], ["As", -1.78, 0.05, 2.87], ["As", -1.78, -2.88, -0.05], ["As", -1.79, 2.87, 0.05], ["As", -1.79, -0.06, -2.88], ["Al", -3.2, 1.41, 1.42], ["Al", -3.2, -1.43, -1.42], ["Al", 2.94, 1.79, 1.78], ["Al", 2.93, -1.78, -1.8], ["Sb", 1.07, 2.71, -2.72], ["Sb", 1.08, -2.72, 2.72], ["As", 1.1, 2.89, 2.89], ["As", 1.1, -2.9, -2.9], ["Al", -0.32, 1.42, 4.32], ["Al", -0.32, 4.32, 1.43]], "0": [["Al", 0.31, 1.29, 1.35], ["Al", 0.31, -1.36, -1.29], ["Al", -2.99, 0.93, -0.94], ["As", 1.6, 2.85, -0.01], ["As", 1.6, 0.0, -2.86], ["As", 1.58, -0.09, 2.93], ["As", 1.58, -2.93, 0.08], ["Al", -2.98, -1.07, 1.06], ["Al", 3.05, 1.42, -1.42], ["Al", 3.03, -1.51, 1.51], ["Sb", -1.48, 2.58, -2.59], ["Sb", -1.46, -2.7, 2.69], ["As", -1.29, 2.69, 2.78], ["As", -1.29, -2.79, -2.7], ["As", 4.4, -0.05, 0.04], ["Al", 0.09, 4.26, -1.35]], "-1": [["Al", 1.03, 0.57, 1.11], ["Al", -1.57, -0.35, -1.24], ["Al", -2.02, -2.25, 0.7], ["As", 2.51, 1.86, -0.36], ["Al", 0.78, -2.43, -1.85], ["As", -0.45, 1.83, 2.59], ["Sb", -0.52, 1.55, -3.0], ["As", 2.39, -1.04, 2.48], ["As", -3.19, 1.64, -0.34], ["Al", 1.01, 3.23, -1.74], ["Al", -1.9, 3.19, 1.1], ["As", 2.42, -1.09, -3.21], ["Al", 3.88, 0.34, -1.78], ["As", -3.33, -1.1, 2.52], ["Al", -1.89, 0.33, 3.96], ["Sb", -0.54, -3.8, 2.35]]}}}, "notes": {"on all the methods": ["Charges from +2 to −2 were calculated, in a supercell of 64 atoms whose images lie 11.5 Å apart. There, at one mean-value k-point, away from Γ, VASP relaxed 109 defect structures with PBEsol, and then, with r²SCAN, the best at each charge that the defect held. A relaxation stops, often at its first step in the second functional, once it is predicted to gain under 4 meV more in the first or 8 meV in the second (16 after its first step), and that gain is counted. One that runs out of steps may have up to 50 meV left. The size correction (after Kumagai and Oba) uses a static permittivity of 10.5. Of the structures in PBEsol, 60 began from random distortions on the reported site, at charges of +2, +1, 0, −1 and −2. Where PBEsol left other forms near the best there, the lowest few were relaxed in r²SCAN too. Last, eight in PBEsol began from the best structure of a nearby charge. That stage, with its finds carried to nearby charges, lowered the first supercell's own state by 0.15 eV at 0. Since the first supercell's size can decide between close structures, one more of them, at a charge of −2, was relaxed in r²SCAN in a larger one too. No clearly lower state came of that. Each of two sites of As had its own search through the charges. The numbers here are for the site As2, on which the defect costs least in r²SCAN, to within 0.05 eV, at a charge of 0.", "The levels on the other site are only for information, and are from r²SCAN's energies in the first supercell, counted from HSE06's valence-band top. On As1 it costs 0.58 eV more in mid-gap, and has (+2/0) at 0.68 eV; (0/−2) at 1.50 eV.", "Only the nearest neighbours are listed, so longer bonds may be left out.", "An element's sites are numbered in the order in which the structure lists them.", "Every value leaves out spin–orbit coupling, which in r²SCAN narrows the host's gap by 0.13 eV (9%).", "The host was relaxed with its symmetry kept. On a coarser k-mesh that both codes took, VASP's gap with the supercell's PAW files differs from our DFT code's in HSE06 by +0.020 eV (+1.2%), and in DD-RSH-CAM by +0.085 eV (+4.8%). The conduction-band bottom is set by our DFT code's gap, so depths below it from VASP's cells would change by as much against VASP's own.", "DD-RSH-CAM's share of exact exchange comes from the electronic permittivity in r²SCAN, and wasn't made self-consistent. Fitted to the screening in the random-phase approximation on r²SCAN's bands, its inverse range is 1.18 Å⁻¹.", "The search can still miss a lower structure. In 91 settled defects of a random sample, twelve further random starting structures at each charge that they held lowered the least energy at some Fermi level by over 0.1 eV in 11, in r²SCAN's first supercell. The median of those falls was 0.4 eV (17% of the gap), and the largest 1.9 eV. Counting unstable charges too, 27 of 424 states fell by over 0.1 eV. This record's values include no such further random structures.", "At a charge of 0, the stage with random starts replaced the search's earlier state, for a gain of under 0.5 eV. That earlier state didn't go on to any larger supercell or hybrid, where it could be the lower. ", "To scale any error here, 0.1 eV is 6% of this crystal's gap in HSE06. The tests and other runs of ours that the methods' notes cite mostly used earlier builds of the programs."], "on r²SCAN": ["Aligned by the mean electrostatic potential, HSE06's valence-band top lies 0.25 eV below r²SCAN's, and its conduction-band bottom 0.03 eV above r²SCAN's, whose gap is 1.37 eV with the supercell's settings. Unless it is said below, a deep level stays put while those edges move, so its depth changes by that edge's shift.", "With r²SCAN, VASP also relaxed the states that are stable or nearly so in a larger supercell, of 128 atoms whose images lie 16.2 Å apart, and corrected them likewise. That changed their energies by −0.01 eV at +2, +0.01 eV at +1, −0.08 eV at 0, −0.14 eV at −1 and 0.00 eV at −2. In that cell they and the perfect crystal were last relaxed with four k-points in place of one, which by itself changed their energies by up to 0.10 eV. The results include those changes, while the structures and the relaxation that follows a capture are the first cell's. Any other charge takes the change of the nearest one that was repeated. Counting from the valence-band top, the first cell alone gave (+2/0) at 0.67 eV; (0/−2) at 1.59 eV.", "The level (+2/0) takes more than one electron at once (negative U), and there the charge +1 lies 0.17 eV higher.", "At a charge of +2, it has 2 Al at 1.84 Å, where As had 4 Al at 2.46 to 2.49 Å (of which 2 Al are now 3.87 Å away), and lies 1.1 Å off the site. At a charge of 0, it has 2 Al at 1.90 Å, where As had 4 Al at 2.46 to 2.49 Å (of which 2 Al are now 3.27 to 3.33 Å away), and lies 1.3 Å off the site. At a charge of −1, with one unpaired electron and 32% of the atoms' spin on one Al, it has 2 Al at 1.62 to 2.03 Å, where As had 4 Al at 2.46 to 2.49 Å (of which 2 Al are now 3.10 to 3.16 Å away), and lies 1.2 Å off the site, and one Al atom has moved 0.9 Å towards the defect's site.", "These energies put the crystal 20 meV per atom above its competing phases of other formulas, which is within the functional's error, so it is taken as level with them, which narrows the chemical potentials' range or fixes them.", "At a charge of +2 the defect can capture an electron from the conduction-band bottom, which frees 0.85 eV. The atoms then move, by 3.3 amu^½ Å in mass-weighted distance, and give 0.36 eV to phonons, so the emission peaks at 0.49 eV. Of that relaxation, 0.04 eV is the correction for the cell's size, mostly for the ions' polarisation beyond it. The motion and its forces are only those within the cell. By the forces that set off that motion, the phonons' mean energy is 26 meV, and so the Huang–Rhys factor is 14. That makes the band 0.23 eV wide at half its height in the cold, and 0.33 eV at 300 K. The two states' parabolas cross 0.17 eV up, which is the classical barrier to capture without light. Any error in HSE06's gap passes into these energies. This capture is at the level (+2/+1), 0.80 eV above the valence-band top and 0.85 eV below the conduction-band bottom. That isn't among the levels above, since the state at a charge of +1 misses being stable by 0.17 eV where it comes nearest. In that state, with one unpaired electron and 49% of the atoms' spin on two Al, it has 2 Al at 1.78 to 1.83 Å, where As had 4 Al at 2.46 to 2.49 Å (of which 2 Al are now 3.61 Å away), and lies 1.3 Å off the site. Stiff modes rule the phonons' mean energy, so the Huang–Rhys factor is a lower bound. In our tests of an earlier version of this method in GaN, emission peaks were 0.15 to 0.9 eV too low, or 4 to 26% of its gap.", "H₂ is taken as no richer than at 1000 K and 1 bar, and all else is at 0 K.", "The level (0/−1) lies so near the conduction-band bottom that the charge −1 may not be stable.", "The chemical potentials rest on energies at 0 K in r²SCAN, by our DFT code, of the elements, the host and any competing phases, each relaxed within its symmetry and searched for lower magnetic states in small cells. Those phases were picked from lists of known and predicted crystals by earlier calculations and learned potentials' estimates, so one may have been missed. Unmeasured cells that seem to be only the host with a little of the guest weren't counted."], "on HSE06": ["Our DFT code then relaxed the perfect cell and five of the defect's structures in HSE06, on the same lattice. The perfect cell's atoms moved by up to 0.01 Å, which gained 0.00 eV, and the defect's structures were given the same moves beforehand. The valence-band top and the gap of 1.66 eV are HSE06's by our DFT code for the crystal's own cell, whose atoms were relaxed likewise, but on a k-mesh and with its symmetry kept. That widened the gap by 0.01 eV.", "At each structure's end our DFT code searched for a lower electronic state, with the net spin free. The atoms were held in that search, so it can miss a state that is lower only once they have moved. For the states that count it found none more than 0.03 eV lower.", "With r²SCAN, VASP also relaxed the states that are stable or nearly so in a larger supercell, of 128 atoms whose images lie 16.2 Å apart, and corrected them likewise. That changed their energies by −0.01 eV at +2, +0.01 eV at +1, −0.08 eV at 0, −0.14 eV at −1 and 0.00 eV at −2. In that cell they and the perfect crystal were last relaxed with four k-points in place of one, which by itself changed their energies by up to 0.10 eV. HSE06 wasn't run in that cell, and its energies at those charges are given the same changes. Any other charge takes the change of the nearest one that was repeated.", "As the Fermi level rises through the gap, the defect's charge goes from +2 to 0, then −1, then −2. (+2/0) lies 0.62 eV above the valence-band top and 1.05 eV below the conduction-band bottom. It takes more than one electron at once (negative U), and there the charge +1 lies 0.26 eV higher. (0/−1) lies 1.55 eV above the valence-band top and 0.12 eV below the conduction-band bottom. (−1/−2) lies 1.64 eV above the valence-band top and 0.03 eV below the conduction-band bottom.", "Counting from the valence-band top, the study from r²SCAN's energies, in HSE06's gap of 1.65 eV on r²SCAN's structure, has (+2/0) at 0.63 eV; (0/−1) at 1.54 eV.", "At a charge of +2, it has 2 Al at 1.84 Å, where As had 4 Al at 2.46 to 2.49 Å (of which 2 Al are now 3.90 Å away), and lies 1.1 Å off the site. At a charge of 0, it has 2 Al at 1.89 Å, where As had 4 Al at 2.46 to 2.49 Å (of which 2 Al are now 3.25 to 3.31 Å away), and lies 1.3 Å off the site. At a charge of −1, with one unpaired electron and 33% of the atoms' spin on one Al, it has 2 Al at 1.63 to 2.04 Å, where As had 4 Al at 2.46 to 2.49 Å (of which 2 Al are now 3.07 to 3.15 Å away), and lies 1.2 Å off the site, and one Al atom has moved 0.9 Å towards the defect's site. At a charge of −2, it has 2 Al at 1.63 to 1.94 Å, where As had 4 Al at 2.46 to 2.49 Å (of which 2 Al are now 2.95 to 3.09 Å away), and lies 1.1 Å off the site, and one Al atom has moved 1.3 Å towards the defect's site.", "The defect's own relaxation in HSE06 gained 0.01 eV at +2, 0.01 eV at +1, 0.01 eV at 0, 0.03 eV at −1 and 0.03 eV at −2.", "The following capture's numbers are only for information, and aren't settled, since one of its two states isn't counted as stable. At a charge of +1 the defect can capture a hole from the valence-band top, which frees 0.88 eV. The atoms then move, by 3.5 amu^½ Å in mass-weighted distance, and give 0.58 eV to phonons, so the emission peaks at 0.30 eV. Of that relaxation, 0.02 eV is the correction for the cell's size, mostly for the ions' polarisation beyond it. The motion and its forces are only those within the cell. By the forces that set off that motion, the phonons' mean energy is 36 meV, and so the Huang–Rhys factor is 16. That makes the band 0.34 eV wide at half its height in the cold, and 0.44 eV at 300 K. The two states' parabolas cross 0.04 eV up, which is the classical barrier to capture without light. Any error in HSE06's gap passes into these energies. This capture is at the level (+2/+1), 0.88 eV above the valence-band top and 0.79 eV below the conduction-band bottom. That isn't among the levels above, since the state at a charge of +1 misses being stable by 0.26 eV where it comes nearest. In that state, with one unpaired electron and 49% of the atoms' spin on two Al, it has 2 Al at 1.78 to 1.83 Å, where As had 4 Al at 2.46 to 2.49 Å (of which 2 Al are now 3.61 Å away), and lies 1.3 Å off the site.", "That near the conduction-band bottom, and at so high a charge, (−1/−2) may not lie in the gap at all, given the error of the correction for the cell's size.", "The charge −1 is stable by only 0.04 eV, which is within this method's error, so it may not be stable at all."], "on DD-RSH-CAM": ["Our DFT code then relaxed the perfect cell and five of the defect's structures in DD-RSH-CAM, on the same lattice. The perfect cell's atoms moved by up to 0.01 Å, which gained 0.00 eV, and the defect's structures were given the same moves beforehand. The valence-band top and the gap of 1.78 eV are DD-RSH-CAM's by our DFT code for the crystal's own cell, whose atoms were relaxed likewise, but on a k-mesh and with its symmetry kept. That hardly changed the gap. DD-RSH-CAM's share of exact exchange falls from 100% at short range to 12% at long range, which is the inverse of the crystal's electronic permittivity, and is half way between at 0.4 Å.", "At each structure's end our DFT code searched for a lower electronic state, with the net spin free. The atoms were held in that search, so it can miss a state that is lower only once they have moved. For the states that count it found none more than 0.03 eV lower.", "With r²SCAN, VASP also relaxed the states that are stable or nearly so in a larger supercell, of 128 atoms whose images lie 16.2 Å apart, and corrected them likewise. That changed their energies by −0.01 eV at +2, +0.01 eV at +1, −0.08 eV at 0, −0.14 eV at −1 and 0.00 eV at −2. In that cell they and the perfect crystal were last relaxed with four k-points in place of one, which by itself changed their energies by up to 0.10 eV. DD-RSH-CAM wasn't run in that cell, and its energies at those charges are given the same changes. Any other charge takes the change of the nearest one that was repeated.", "As the Fermi level rises through the gap, the defect's charge goes from +2 to 0, then −1, then −2. (+2/0) lies 0.66 eV above the valence-band top and 1.12 eV below the conduction-band bottom. It takes more than one electron at once (negative U), and there the charge +1 lies 0.25 eV higher. (0/−1) lies 1.61 eV above the valence-band top and 0.18 eV below the conduction-band bottom. (−1/−2) lies 1.70 eV above the valence-band top and 0.08 eV below the conduction-band bottom.", "Counting from the valence-band top, the study from r²SCAN's energies, in HSE06's gap of 1.7 eV, has (+2/0) at 0.63 eV; (0/−1) at 1.54 eV. That puts (+2/0) 1.02 eV and (0/−1) 0.11 eV below HSE06's conduction-band bottom.", "At a charge of +2, it has 2 Al at 1.83 Å, where As had 4 Al at 2.46 to 2.49 Å (of which 2 Al are now 3.89 Å away), and lies 1.1 Å off the site. At a charge of 0, it has 2 Al at 1.88 Å, where As had 4 Al at 2.46 to 2.49 Å (of which 2 Al are now 3.24 to 3.30 Å away), and lies 1.3 Å off the site. At a charge of −1, with one unpaired electron and 32% of the atoms' spin on one Al, it has 2 Al at 1.63 to 2.03 Å, where As had 4 Al at 2.46 to 2.49 Å (of which 2 Al are now 3.06 to 3.14 Å away), and lies 1.2 Å off the site, and one Al atom has moved 0.9 Å towards the defect's site. At a charge of −2, it has 2 Al at 1.62 to 1.94 Å, where As had 4 Al at 2.46 to 2.49 Å (of which 2 Al are now 2.94 to 3.09 Å away), and lies 1.1 Å off the site, and one Al atom has moved 1.3 Å towards the defect's site.", "The defect's own relaxation in DD-RSH-CAM gained 0.01 eV at +2, 0.01 eV at +1, 0.02 eV at 0, 0.03 eV at −1 and 0.02 eV at −2.", "The following capture's numbers are only for information, and aren't settled, since one of its two states isn't counted as stable. At a charge of +1 the defect can capture a hole from the valence-band top, which frees 0.91 eV. The atoms then move, by 3.5 amu^½ Å in mass-weighted distance, and give 0.55 eV to phonons, so the emission peaks at 0.35 eV. Of that relaxation, 0.02 eV is the correction for the cell's size, mostly for the ions' polarisation beyond it. The motion and its forces are only those within the cell. By the forces that set off that motion, the phonons' mean energy is 36 meV, and so the Huang–Rhys factor is 15. That makes the band 0.33 eV wide at half its height in the cold, and 0.43 eV at 300 K. The two states' parabolas cross 0.06 eV up, which is the classical barrier to capture without light. Any error in DD-RSH-CAM's gap passes into these energies. This capture is at the level (+2/+1), 0.91 eV above the valence-band top and 0.87 eV below the conduction-band bottom. That isn't among the levels above, since the state at a charge of +1 misses being stable by 0.25 eV where it comes nearest. In that state, with one unpaired electron and 49% of the atoms' spin on two Al, it has 2 Al at 1.78 to 1.82 Å, where As had 4 Al at 2.46 to 2.49 Å (of which 2 Al are now 3.60 Å away), and lies 1.3 Å off the site.", "That near the conduction-band bottom, and at so high a charge, (−1/−2) may not lie in the gap at all, given the error of the correction for the cell's size.", "The charge −1 is stable by only 0.04 eV, which is within this method's error, so it may not be stable at all."]}, "run_times": ["HSE06 single point, with a search for lower states, in our DFT code, 2 runs (64 atoms): 400 to 505 s each on 8 vCPUs (Intel Xeon).", "HSE06 relaxation, with a search for lower states, in our DFT code, 6 runs (64 atoms): 286 to 799 s each on 8 vCPUs (AMD EPYC, Intel Xeon).", "HSE06 band edges of the host in our DFT code, 2 runs (16 atoms): 26 to 27 s each on 16 vCPUs (AMD EPYC).", "HSE06 relaxation of the host's own cell in our DFT code (16 atoms): 30 s on 8 vCPUs (AMD EPYC).", "DD-RSH-CAM single point, with a search for lower states, in our DFT code, 2 runs (64 atoms): 229 to 482 s each on 8 vCPUs (AMD EPYC, Intel Xeon).", "DD-RSH-CAM relaxation, with a search for lower states, in our DFT code, 6 runs (64 atoms): 441 to 2,954 s each on 8 vCPUs (AMD EPYC, Intel Xeon).", "DD-RSH-CAM band edges of the host in our DFT code (16 atoms): 99 s on 16 vCPUs (Intel Xeon).", "DD-RSH-CAM relaxation of the host's own cell in our DFT code (16 atoms): 45 s on 8 vCPUs (AMD EPYC).", "HSE06 single point of a reference in our DFT code, 2 runs (2 atoms): 5 to 65 s each on 8 vCPUs (AMD EPYC).", "r²SCAN single point, with a search for lower states, in our DFT code, 4 runs (64 atoms): 47 to 108 s each on 8 vCPUs (AMD EPYC, Intel Xeon).", "r²SCAN single point of a reference in our DFT code, 2 runs (2 atoms): 4 to 7 s each on 8 vCPUs (AMD EPYC).", "G₀W₀ of the host in our DFT code (16 atoms): 30 s on 16 vCPUs (Intel Xeon).", "G₀W₀ of a doped supercell in our DFT code (64 atoms): 79 s on 16 vCPUs (Intel Xeon)."]}